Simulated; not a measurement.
{"formula": "CaLa2HfO6", "space_group": "P2_1/c", "property": "spin–orbit splittings at the band edges", "method": {"name": "r²SCAN with spin–orbit coupling", "program": "dft", "known_error": "In our tests on 11 semiconductors with no atom heavier than tellurium, r²SCAN's split-off energies were typically 5% under the measured ones (in Carrier and Wei, arXiv:cond-mat/0403409), while its gaps are usually too narrow, and its spin splittings have had only one test against measurement (Sakano et al., arXiv:1205.3005)."}, "notes": ["The bands, and so the gap, were made self-consistent with spin–orbit coupling, with no atom moved.", "The crystal has an inversion, which with time reversal keeps every level twofold, so no band's spins are split.", "Coordinates of k are in the reciprocal axes of the conventional cell.", "The remaining notes are on the crystal's structure and ground state.", "The gap in r²SCAN is typically 20 to 30% too narrow, by our tests."], "values": {"r²SCAN_gap_without_the_coupling_eV": 4.97, "r²SCAN_gap_with_the_coupling_eV": 4.97, "valence_top_at": "near k = (0.29, 0.1, −0.33)", "conduction_bottom_at": "Γ", "valence_spin_splitting_meV": 0, "valence_spin_splitting_coefficient_α_eV_Å": 0, "conduction_spin_splitting_meV": 0, "conduction_spin_splitting_coefficient_α_eV_Å": 0}, "structure": {"cell": {"a": 5.784, "b": 6.003, "c": 10.135, "beta": 124.63}, "sites": [["Ca", "2a", 0, 0, 0], ["La", "4e", 0.2316, 0.0513, 0.7469], ["Hf", "2d", 0.5, 0, 0.5], ["O", "4e", 0.1504, 0.1834, 0.4423], ["O", "4e", 0.25, 0.7121, 0.4301], ["O", "4e", 0.3859, 0.0534, 0.2655]], "relaxed_in": "r²SCAN", "starting_structure": "a calculated one from the Open Quantum Materials Database"}, "ground_state": {"method": "r²SCAN", "program": "dft", "energy_above_hull_meV_per_atom": 0, "magnetic_order": "none"}, "notes_on_the_results": {"notes": ["Without the coupling, neither edge is a threefold level that lies clear of the other bands, so no split-off energy is given."]}, "run_times": {"this_property": ["r²SCAN+SOC single point with band energies (20 atoms, 36 k-points, with a search for the band edges over many further k-points): 21 s on 16 vCPUs (AMD EPYC)."]}}